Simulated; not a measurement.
{"formula": "Co4Ga3Sn", "space_group": "R-3m", "property": "plasma frequency and Fermi velocity", "method": {"name": "r²SCAN", "program": "The DFT code and BoltzTraP2 26.3.1", "known_error": "In our tests on 28 metals, its plasma frequencies missed the measured ones by 13% in the median and were mostly too high, most of all in the magnets Fe and FeSn, at 1.7 and 2.6 times the measured."}, "notes": ["BoltzTraP2 interpolated the bands from 299 irreducible k-points. The sums over the Fermi surface are at 300 K, without spin–orbit coupling. The plasma frequency is Drude's, unscreened. All electrons are taken to have one mean free path λ, which isn't calculated. Correlations that make electrons heavier are left out.", "These are the figures of the magnetic order that is given, and can change much with that order.", "The remaining notes are on the crystal's structure and ground state.", "r²SCAN puts the magnetic metals Cr, Fe and Co too low in energy beside many of their compounds, so one that has been made can seem unstable, most of all where that element is among its competing phases. r²SCAN puts grey tin, the reference for Sn, about 0.1 eV per atom too far below white tin, the metal (against the real difference in Mehl et al., arXiv:2010.07168). So a metal's formation energy can be about 0.1 eV too high for each Sn atom, as our fit to measured intermetallics also finds, with a wide scatter. That changes its energy above the hull only where elemental Sn is a competing phase.", "r²SCAN can give a metal moments that are too large, or that the real one lacks, and can choose the wrong order."], "caution": "The crystal's structure or ground state is in some doubt; see the notes after the results.", "structure": {"cell": {"a": 4.119, "c": 20.573}, "sites": [["Co", "6c", 0, 0, 0.1196], ["Co", "6c", 0, 0, 0.3725], ["Ga", "3a", 0, 0, 0], ["Ga", "6c", 0, 0, 0.2536], ["Sn", "3b", 0, 0, 0.5]], "relaxed_in": "r²SCAN", "starting_structure": "a calculated one from the Alexandria database"}, "values": {"plasma_frequency_eV": 3.93, "rms_fermi_velocity_1e5_m_per_s": 5.22, "resistivity_times_mean_free_path_1e-16_ohm_m2": 17.1, "lowest_plasma_frequency_eV": 2.39, "highest_plasma_frequency_eV": 4.5, "resistivity_times_mean_free_path_along_best_axis_1e-16_ohm_m2": 13.0, "resistivity_times_mean_free_path_along_worst_axis_1e-16_ohm_m2": 46.5}, "ground_state": {"method": "r²SCAN", "program": "dft", "energy_above_hull_meV_per_atom": 96, "magnetic_order": "antiferromagnetic", "kind_of_order_is_decided_in_this_method": false}, "notes_on_the_results": {"notes": ["The plasma frequency is 4.50 eV in the ab plane and 2.39 along c, with a root mean square of 3.93. On their own k-mesh, these sums have 0.27 states per eV and atom at the Fermi level.", "The resistivity times λ is 13.0 × 10⁻¹⁶ Ω m² in the ab plane and 46.5 along c, with a harmonic mean of 17.1.", "The remaining notes are on the crystal's structure and ground state.", "The magnetic order is undecided, since the lowest states are too close to rank with confidence."]}, "run_times": {"this_property": ["r²SCAN single point with band energies, 5 runs (16 atoms, 432 k-points, spin-polarised): from 15 s (bands at 49 k-points) to 63 s (bands at 320 k-points) on 16 vCPUs (AMD EPYC), summing to 3.2 min.", "BoltzTraP2, band interpolation and Boltzmann transport, 3 runs (16 atoms, 18 bands): from 5 s (299 irreducible k-points) to 7 s (111 irreducible k-points) on 4 vCPUs (AMD EPYC), summing to 18 s.", "Together these used 53 vCPU-minutes."]}}